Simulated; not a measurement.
{"formula": "MgCo2NiC", "space_group": "P4/mmm", "property": "optical response and colour of a metal", "method": {"name": "r²SCAN", "program": "dft", "known_error": "In our tests on 21 metals, its reflectance near 633 nm missed the measured one by 4 percentage points in the median, but by 19 to 28 in copper, TiN and AuAl₂, and in an earlier test by 38 in VN."}, "notes": ["The spectrum is that of independent particles, without local fields or spin–orbit coupling. The free electrons' damping isn't calculated, but taken as 0.1 eV. The transitions between bands are smeared by 0.1 eV, and their lifetimes, which would smooth peaks and dips, are left out.", "A reflectance is a flat surface's at normal incidence, and the colour is that of its mirror reflection in daylight. They and ε are means over polarisations. The film is free-standing and has that mean ε, and the sunlight is AM1.5G. The sphere is far smaller than the wavelength, and a value for a range is a mean over photon energy.", "These are the figures of the magnetic order that is given, and can change much with that order. The plasma energy and colour can be far off if the moments are false.", "The lowest plasmon is taken as the first energy at which ε₁ rises through zero with an ε₂ under 2, or under 5 if that zero is sharp. The strongest peak of energy loss can lie far higher. Over 8 eV ε₁ often grazes zero, so the plasmon can be many eV wide, and another zero could have counted. Its energy hasn't been tested against measurement.", "The remaining notes are on the crystal's structure and ground state.", "r²SCAN puts the magnetic metals Cr, Fe and Co too low in energy beside many of their compounds, so one that has been made can seem unstable, most of all where that element is among its competing phases.", "r²SCAN can give a metal moments that are too large, or that the real one lacks, and can choose the wrong order."], "structure": {"cell": {"a": 3.786, "c": 3.8}, "sites": [["Mg", "1a", 0, 0, 0], ["Co", "2e", 0, 0.5, 0.5], ["Ni", "1c", 0.5, 0.5, 0], ["C", "1d", 0.5, 0.5, 0.5]], "relaxed_in": "r²SCAN", "starting_structure": "a calculated one from the Alexandria database"}, "values": {"unscreened_plasma_energy_of_free_electrons_eV": 1.57, "least_unscreened_plasma_energy_over_polarisations_eV": 1.48, "polarisation_of_plasmon_and_onset": "none, as they are those of the mean ε", "lowest_plasmon_eV": 16.43, "interband_onset_eV": null, "reflectance_percent": {"450 nm": 45, "550 nm": 53, "633 nm": 57, "650 nm": 58}, "permittivity_at_633_nm": {"ε1": -3.9, "ε2": 20}, "interband_ε2": {"0.5 eV": 27, "0.75 eV": 31, "1 eV": 28, "1.25 eV": 33, "1.5 eV": 36, "2 eV": 19, "3 eV": 8.3, "5 eV": 7.1}, "plasmonic_quality_−ε1/ε2_at_633_nm": 0.2, "colour_CIELAB": {"L*": 78, "a*": 0, "b*": 8, "C*": 8}, "sunlight_absorbed_by_an_opaque_piece_percent": 45, "daylight_through_a_10_nm_film_percent": 28, "width_of_hyperbolic_range_eV": 0.0, "absorption_of_a_small_sphere_in_water_um2_per_um3": {"400 to 700 nm": 21, "700 to 1350 nm": 3.8}, "mean_interband_ε2_from_800_to_2500_nm": 31}, "ground_state": {"method": "r²SCAN", "program": "dft", "energy_above_hull_meV_per_atom": 37, "magnetic_order": "antiferromagnetic"}, "notes_on_the_results": {"notes": ["The free electrons' plasma energy is 1.57 eV (1.6 across c and 1.5 along c). The mean ε₁ first rises through zero at 0.19 eV, but with an ε₂ of 66 that is too damped to count as a plasmon. The lowest zero that is sharp, or has little loss, is the plasmon at 16.43 eV.", "Up to 8 eV, the mean ε₂ of the transitions between bands has a local peak of 40 at 1.4 eV. It is already over 1 at 0.3 eV, the lowest energy that is looked at, so no onset is given. A clear window, in which it stays under 1 just above the plasmon, is looked for only where the plasmon lies under 5 eV.", "At 633 nm, depending on the polarisation, it reflects 54% across c and 63% along c, a contrast of 8 points by the unrounded values.", "Between 0.5 and 5 eV, a small sphere of it in water absorbs with its most prominent peak at 3.08 eV, where its cross-section for each volume is 36 μm² per μm³ and ε is −0.29 + 7.4i for the polarisation that absorbs most. By 5 eV that cross-section has risen further, to 47. The sphere's plasmon needs ε₁ near −3.5 and a small ε₂.", "From 5.97 eV to 6.32 eV, ε₁ is negative for one polarisation and positive for another, and that is the widest of several such stretches. But to count as hyperbolic it has to be larger in size than ε₂ in both, and no such range is 0.05 eV wide. Within that stretch it comes nearest at 6.04 eV, where ε is −0.18 + 6.4i across c and 0.29 + 5.4i along c."]}, "run_times": {"this_property": ["r²SCAN single point with independent-particle optics (5 atoms, 1,458 k-points, 68 bands, k·p interpolation between the k-points, spin-polarised): 87 s on 4 vCPUs (AMD EPYC)."]}}